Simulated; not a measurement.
{"formula": "MgPdTe", "space_group": "F-43m", "property": "optical response and colour of a metal", "method": {"name": "r²SCAN", "program": "dft", "known_error": "In our tests on 21 metals, its reflectance near 633 nm missed the measured one by 4 percentage points in the median, but by 19 to 28 in copper, TiN and AuAl₂, and in an earlier test by 38 in VN."}, "notes": ["The spectrum is that of independent particles, without local fields or spin–orbit coupling. The free electrons' damping isn't calculated, but taken as 0.1 eV. The transitions between bands are smeared by 0.1 eV, and their lifetimes, which would smooth peaks and dips, are left out.", "A reflectance is a flat surface's at normal incidence, and the colour is that of its mirror reflection in daylight. They and ε are means over polarisations. The film is free-standing and has that mean ε, and the sunlight is AM1.5G. The sphere is far smaller than the wavelength, and a value for a range is a mean over photon energy."], "caution": "Some of these results are doubtful; see the notes after them.", "structure": {"cell": {"a": 6.361}, "sites": [["Mg", "4a", 0, 0, 0], ["Pd", "4c", 0.25, 0.25, 0.25], ["Te", "4b", 0.5, 0.5, 0.5]], "relaxed_in": "r²SCAN", "starting_structure": "a calculated one from the Open Quantum Materials Database"}, "values": {"unscreened_plasma_energy_of_free_electrons_eV": null, "lowest_plasmon_eV": null, "interband_onset_eV": null, "reflectance_percent": {"450 nm": 34, "550 nm": 34, "633 nm": 33, "650 nm": 33}, "permittivity_at_633_nm": {"ε1": 11, "ε2": 6.1}, "interband_ε2": {"0.5 eV": 10, "0.75 eV": 7.3, "1 eV": 5.9, "1.25 eV": 5.9, "1.5 eV": 6.1, "2 eV": 6.2, "3 eV": 7.8, "5 eV": 9.2}, "colour_CIELAB": {"L*": 65, "a*": 0, "b*": -1, "C*": 1}, "sunlight_absorbed_by_an_opaque_piece_percent": 66, "daylight_through_a_10_nm_film_percent": 45, "absorption_of_a_small_sphere_in_water_um2_per_um3": {"400 to 700 nm": 6.5, "700 to 1350 nm": 3.4}, "mean_interband_ε2_from_800_to_2500_nm": 6.7}, "ground_state": {"method": "r²SCAN", "program": "dft", "energy_above_hull_meV_per_atom": 38, "magnetic_order": "none"}, "notes_on_the_results": {"notes": ["In this method it is a semimetal, whose few free carriers depend on how the Fermi level is smeared. Their plasma energy comes out about 0.5 eV, which is too rough to count as a value, and the plasmon gets none either.", "Up to 8 eV, the mean ε₂ of the transitions between bands has local peaks of 18 at 3.7 eV and 9.9 at 6.5 eV. It is already over 1 at 0.3 eV, the lowest energy that is looked at, so no onset is given.", "The absorption of a small sphere of it in water has no strong, clear peak between 0.5 and 5 eV, but rises to 56 μm² per μm³ by 5 eV. The sphere's plasmon needs ε₁ near −3.5 and a small ε₂.", "The remaining notes are on the crystal's structure and ground state.", "The ground state's bands, in r²SCAN, touch or overlap only slightly, and that functional can close a real gap."]}, "run_times": {"this_property": ["r²SCAN single point with independent-particle optics (3 atoms, 1,024 k-points, 48 bands, k·p interpolation between the k-points): 22 s on 4 vCPUs (AMD EPYC)."]}}